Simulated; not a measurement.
{"formula": "Y2Ga2GeSi", "space_group": "Amm2", "property": "electric field gradients and quadrupole couplings", "method": {"name": "r²SCAN", "program": "dft", "known_error": "In our tests on 74 crystals, 83 quadrupole couplings of various elements lay typically 10% from the measured ones, and within 25% four times in five, though small ones can be far off."}, "notes": ["The gradients are for atoms at rest. Vzz is the tensor's principal value of largest size. A coupling is the size of eQVzz/h, for the isotope's tabulated quadrupole moment Q (Stone, IAEA, INDC(NDS)-0833, 2021). A site's number counts its element's sites in the structure's order."], "caution": "Some of these results are doubtful; see the notes after them.", "structure": {"cell": {"a": 5.777, "b": 4.045, "c": 10.294}, "sites": [["Y", "2a", 0, 0, 0], ["Y", "2b", 0.5, 0, 0.3682], ["Ga", "4c", 0.2557, 0, 0.6798], ["Ge", "2a", 0, 0, 0.2914], ["Si", "2b", 0.5, 0, 0.0759]], "relaxed_in": "r²SCAN", "starting_structure": "a calculated one from the Open Quantum Materials Database"}, "values": {"sites": {"Y1": {"Vzz_1e21_V_per_m2": 0.79, "asymmetry": 0.4}, "Y2": {"Vzz_1e21_V_per_m2": -0.75, "asymmetry": 0.61}, "Ga": {"Vzz_1e21_V_per_m2": -5.49, "asymmetry": 0.86, "Vzz_axis": "at 79° to its shortest bond (to Si)", "isotope": "69Ga", "quadrupole_coupling_size_MHz": 22.7, "highest_NQR_line_MHz": 12.7}, "Ge": {"Vzz_1e21_V_per_m2": 8.95, "asymmetry": 0.96, "isotope": "73Ge", "quadrupole_coupling_size_MHz": 42.4, "highest_NQR_line_MHz": 6.51}, "Si": {"Vzz_1e21_V_per_m2": 3.47, "asymmetry": 0.79}}}, "ground_state": {"method": "r²SCAN", "program": "dft", "energy_above_hull_meV_per_atom": 98, "magnetic_order": "none"}, "notes_on_the_results": {"notes": ["By Löwdin's projections, Ga's p orbital along the axis of Vzz holds 0.87 electrons, and the two across it 0.64 each on average. These counts move charge from anions to cations, so they compare only between sites with like neighbours, and to about 0.03 electron. In our tests such counts followed large changes of a gradient, but not always those of about 10%.", "At Y1, Y2, Ge and Si, a coarser mesh of k-points may change the gradient by up to a quarter, or by 0.04 × 10²¹ V/m² where it is small.", "Where the asymmetry is near 1, Vzz's sign and axis say little."]}, "run_times": {"this_property": ["r²SCAN single point with electric field gradients, 2 runs (6 atoms): 13 s (1,728 k-points) and 26 s (3,200 k-points) on 16 vCPUs.", "r²SCAN single point (6 atoms, 750 k-points): 26 s on 4 vCPUs (Intel Xeon).", "Together these used 12 vCPU-minutes."]}}